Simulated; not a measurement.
{"formula": "KHgOCl", "space_group": "Pmma", "property": "orbital make-up of the electronic states", "method": {"name": "r²SCAN+rVV10, with Löwdin's projections of the states", "program": "our DFT code", "known_error": "In our tests on 61 crystals, our DFT code and VASP agreed within 0.05 eV on a centre and 1 point on a share nine times in ten, but another choice of orbitals often changes a share by 10 to 60% of itself, and typically moves a centre by 0.1 eV, or by 0.3 for an early metal's d and 0.7 for a metal's p."}, "notes": ["Our DFT code projects the states on free atoms' orbitals, made orthogonal by Löwdin's method, and our own script averages over energy, so counts and shares are approximate.", "A shell's centre is the mean energy of the middle 80% of its filled states, over all its element's atoms, and its marks are the means around their 10% and 90% points. Its count includes its share of the bonds, so a formally empty shell has one too.", "What a shell has below the lowest energy that is counted, as in the 2s bands of N, O and F, is left out, so its count can be short.", "Energies are from the valence-band top, and states are counted down to −12 eV, or −17 for K 3p and Hg 5d. A shell may have gaps between its marks, so its centre is a mean and needn't be a level. Weight in a distant band can pull a mark far out, and the centre too.", "The shares of the highest filled and the lowest empty state are means over any states that are degenerate with them. Those within 0.3 eV can differ, since a flatter band nearby can outweigh that state.", "These states are calculated without spin–orbit coupling, which would split Hg 5d.", "The remaining notes are on the crystal's structure and ground state.", "The gap in r²SCAN+rVV10 is typically 20 to 30% too narrow, by our tests."], "caution": "Some of these results are doubtful; see the notes after them.", "values": {"filled_shells": {"K 3p": {"electrons_per_atom": 6.0, "centre_eV": -11.65, "lower_mark_eV": -11.8, "upper_mark_eV": -11.6}, "Hg 5d": {"electrons_per_atom": 9.7, "centre_eV": -5.26, "lower_mark_eV": -6.4, "upper_mark_eV": -3.5}, "O 2p": {"electrons_per_atom": 5.1, "centre_eV": -1.99, "lower_mark_eV": -6.2, "upper_mark_eV": -0.3}, "Cl 3p": {"electrons_per_atom": 5.8, "centre_eV": -1.14, "lower_mark_eV": -2.3, "upper_mark_eV": -0.5}}, "shares_within_0.3_eV_of_the_valence_band_top_percent": {"O 2p": 71, "Hg 5d": 13, "Cl 3p": 12, "the rest": 4}, "shares_within_0.3_eV_of_the_conduction_band_bottom_percent": {"O 2p": 25, "Hg 5d": 11, "Cl 3p": 2, "the rest": 62}, "shares_of_the_highest_filled_state_percent": {"O 2p": 84, "Hg 5d": 14, "the rest": 2}, "shares_of_the_lowest_empty_state_percent": {"O 2p": 23, "Hg 5d": 12, "the rest": 65}}, "structure": {"cell": {"a": 9.657, "b": 4.601, "c": 9.494}, "sites": [["K", "4i", 0.0456, 0, 0.3013], ["Hg", "2b", 0, 0.5, 0], ["Hg", "2f", 0.25, 0.5, 0.784], ["O", "4j", 0.0415, 0.5, 0.7925], ["Cl", "2e", 0.25, 0, 0.0438], ["Cl", "2e", 0.25, 0, 0.5513]], "relaxed_in": "r²SCAN+rVV10", "starting_structure": "a calculated one, made by putting other elements into a structure from the Materials Project or the Crystallography Open Database and relaxing it with the learned potential PET-OMat"}, "ground_state": {"method": "r²SCAN+rVV10", "program": "our DFT code", "energy_above_hull_meV_per_atom": 85, "magnetic_order": "none"}, "notes_on_the_results": {"notes": ["The highest energy at which K 3p holds most of the states is −11.52 eV, and the next band begins 4.20 eV above that.", "The rest of the states lies in shells that aren't named, such as most elements' outer s, or in no orbital, as between the atoms. At the conduction-band bottom it is so large that the named shells are a poor description. Most metals' empty p shells aren't projected on, so their neighbours' counts and shares take in part of that weight."]}, "run_times": {"this_property": ["Our DFT code, r²SCAN+rVV10 single point with density of states (16 atoms, 54 k-points, 432-point k-mesh for the density of states): 73 s on 16 vCPUs (Intel Xeon)."]}}